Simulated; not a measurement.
{"material": "amorphous Zr₄₇Hf₄₀Sc₁₃ oxide", "family": "amorphous high-κ oxides", "design": {"base": "Zr", "second": "Hf", "second_percent": 40, "third": "Sc", "third_percent": 13, "fourth": null, "fourth_percent": 0, "nitrogen": 0}, "nominal_atomic_percent": {"Hf": 13.63, "O": 65.93, "Sc": 4.43, "Zr": 16.01}, "method": "One cell of this glass, which learned potentials quenched from the melt and DFT then relaxed. One cell's values scatter about the glass's. Springs kept the hot anions from pairing. So fast a quench leaves more disorder than a real glass has, and the composition may really crystallise or unmix. VASP then calculated the cells in r²SCAN+rVV10 at one k-point, without spin. A cell counts as relaxed if no force is over 0.15 eV/Å. A learned potential proposes how the ions follow a strain or a field, and directions in which it slides are pinned. That can leave one cell's modulus a fifth too high. The moduli are Voigt's averages, an upper bound. Neighbours are counted within 1.32 times the cation's usual distance to its three nearest anions, and their means are over the cations. The mean bond length averages each kind of bond's median. The formation energy is from the elements' crystals and molecules, whose runs had their own cutoff and k-meshes, with no correction. The electrons' responses are plain r²SCAN's. The spectrum is of independent electrons on a finer mesh, with the empty bands raised by HSE06's shift. Tauc's line is fitted where α is 30,000 to 200,000 per cm, and no gap is given where it ends well below the cells' lowest transitions. The index is at 633 nm, from ε∞ in a finite field, with that spectrum's dispersion.", "check_against_measurements": {"summary": "Against measurements on dense films and bulk glasses of oxides and oxynitrides, this method's mean error, and its root-mean-square error in a change, were: density 1% low and 5% (45 cases); Young's modulus 18% low and 21% (29 cases); index 1% high and 3% (34 cases); dielectric constant κ 3% low and 37% (76 cases); Tauc gap 13% low and 23% (31 cases, and 1 with no value). Over amorphous materials of all sorts, they were 1% high and 2% for 50 bond lengths, and 1% high and 13% for 53 coordination numbers. No formation energy or thermal conductivity was compared.", "properties": {"density": {"bar": "met", "least_change_taken_as_resolved": "12%"}, "Young's modulus": {"bar": "missed, with an error in a change of 21% (23% among films), against a bar of 11% and 64% for predicting no change", "least_change_taken_as_resolved": "26%"}, "refractive index": {"bar": "missed, with an error in a change of 4.1% among films, against a bar of 3.5% and 19% for predicting no change", "least_change_taken_as_resolved": "7%"}, "dielectric constant κ": {"bar": "missed, with an error in a change of 37% (45% among films), against a bar of 15% and 90% for predicting no change", "least_change_taken_as_resolved": "57%"}, "Tauc gap": {"bar": "missed, with an error in a change of 23%, against a bar of 9% and 39% for predicting no change", "least_change_taken_as_resolved": "26%"}, "mean bond length": {"bar": "missed, with an error in a change of 2.7% among films, against a bar of 2% and 22% for predicting no change", "least_change_taken_as_resolved": "4%"}, "mean coordination number": {"bar": "missed, with an error in a change of 13% (15% among films), against a bar of 10% and 69% for predicting no change", "least_change_taken_as_resolved": "17%"}}}, "known_limit": "In the comparison with measurements, five of nine films with much La or Zr had a calculated κ of 1.6 to 1.8 times the measured one, though two of LaLuO₃ had a third too little. So a rise in κ that comes from adding either may not be real.", "atoms_in_the_cell": {"Hf": 14, "O": 66, "Sc": 4, "Zr": 16}, "density_g_per_cm3": 6.861, "youngs_modulus_gpa": 135.951, "mean_coordination": 6.294, "mean_bond_length_angstrom": 2.107, "formation_energy_ev_per_atom": -3.695, "static_dielectric_constant": 19.779, "refractive_index": 2.125, "tauc_gap_ev": 5.209, "bulk_modulus_gpa": 121.984, "shear_modulus_gpa": 51.722, "electronic_dielectric_constant": 4.374, "hse06_gap_between_levels_at_gamma_ev": 4.964, "failures": [], "structure_from_the_learned_potential": {"cubic_cell_side_angstrom": 10.844, "positions_angstrom": {"Hf": [[2.069, 0.481, 1.826], [9.444, 4.61, 4.825], [3.447, 8.092, 2.09], [0.903, 7.355, 4.696], [8.301, 3.24, 7.42], [6.819, 0.954, 5.073], [0.264, 3.37, 1.436], [1.975, 3.933, 4.717], [6.91, 9.416, 2.971], [2.288, 1.14, 9.179], [0.277, 1.456, 6.433], [7.388, 1.139, 0.907], [1.37, 9.002, 10.388], [9.73, 7.443, 7.914]], "O": [[9.246, 1.292, 7.62], [4.191, 4.122, 0.024], [6.077, 10.459, 1.066], [6.162, 9.416, 8.894], [2.968, 5.7, 8.831], [6.643, 5.747, 0.342], [5.117, 2.075, 5.075], [10.761, 7.627, 0.22], [3.74, 10.264, 6.192], [1.59, 0.312, 7.363], [7.591, 8.271, 4.56], [9.421, 2.129, 0.798], [8.19, 0.592, 9.905], [2.396, 7.241, 6.076], [3.83, 4.264, 4.132], [4.506, 1.032, 9.838], [10.296, 0.56, 4.91], [0.446, 5.335, 4.523], [10.266, 8.281, 3.439], [9.064, 3.455, 9.258], [6.456, 3.0, 8.023], [0.101, 5.747, 8.327], [2.103, 7.308, 3.168], [8.713, 10.453, 1.815], [5.818, 4.243, 2.592], [8.19, 10.594, 4.229], [2.828, 10.111, 3.341], [2.872, 9.976, 9.229], [5.328, 7.586, 5.915], [0.41, 0.026, 9.754], [7.793, 7.851, 1.796], [9.79, 3.312, 3.335], [5.546, 10.58, 4.039], [0.739, 8.338, 8.525], [9.482, 9.429, 7.154], [0.657, 9.821, 1.313], [0.782, 9.146, 5.605], [2.473, 4.645, 6.518], [8.355, 5.056, 6.585], [1.966, 1.981, 5.177], [3.222, 2.869, 8.552], [2.643, 7.471, 0.195], [10.398, 3.373, 6.152], [6.622, 2.787, 0.062], [7.709, 2.813, 5.345], [0.691, 2.401, 8.456], [4.233, 6.09, 1.747], [5.357, 8.049, 2.883], [5.293, 7.94, 0.028], [7.533, 5.473, 4.036], [0.503, 1.504, 2.499], [3.859, 8.149, 7.921], [1.823, 1.791, 0.241], [5.586, 5.177, 6.056], [3.205, 9.828, 0.85], [9.779, 7.125, 5.868], [1.824, 4.045, 2.531], [7.588, 7.597, 7.575], [8.669, 8.682, 9.558], [8.652, 6.092, 9.581], [5.493, 6.176, 8.784], [0.977, 4.259, 10.525], [6.77, 10.739, 6.739], [7.414, 1.715, 2.843], [9.651, 4.819, 1.069], [3.545, 1.808, 2.587]], "Sc": [[8.061, 4.3, 10.798], [9.525, 9.268, 5.165], [10.541, 5.799, 10.373], [5.278, 9.235, 6.944]], "Zr": [[7.166, 6.732, 5.796], [3.987, 6.295, 7.019], [4.161, 6.183, 10.409], [2.133, 9.128, 7.166], [3.83, 3.803, 2.052], [5.907, 3.909, 4.606], [9.763, 8.682, 1.603], [7.018, 7.344, 9.644], [3.659, 0.597, 4.546], [6.333, 6.302, 2.228], [8.069, 10.205, 8.303], [9.447, 1.253, 3.201], [1.557, 4.335, 8.363], [4.788, 9.887, 10.356], [10.003, 1.57, 9.695], [5.069, 2.884, 9.436]]}}, "structure_relaxed_by_dft": {"cubic_cell_side_angstrom": 10.793, "positions_angstrom": {"Hf": [[2.06, 0.457, 1.509], [9.406, 4.823, 4.975], [3.649, 7.733, 1.97], [0.955, 7.332, 4.593], [8.151, 3.362, 7.485], [6.714, 0.985, 5.027], [10.784, 3.591, 1.823], [2.111, 3.961, 4.487], [6.864, 9.367, 3.005], [2.247, 1.099, 9.016], [0.154, 1.599, 6.412], [7.397, 0.882, 0.916], [1.475, 8.441, 10.402], [9.704, 7.387, 7.881]], "O": [[9.182, 1.489, 7.708], [4.233, 3.96, 10.688], [5.966, 10.298, 1.107], [6.253, 9.444, 9.04], [3.053, 5.651, 8.696], [6.637, 5.684, 0.211], [5.03, 2.127, 4.953], [10.717, 7.195, 0.243], [3.518, 10.334, 6.171], [1.258, 0.275, 7.411], [7.668, 8.206, 4.479], [9.104, 2.295, 1.018], [8.45, 0.624, 9.973], [2.37, 7.291, 6.093], [3.968, 4.315, 3.909], [4.574, 0.54, 8.676], [10.271, 0.585, 4.881], [0.513, 5.274, 4.35], [10.279, 8.192, 3.323], [8.74, 3.662, 9.467], [6.303, 3.068, 8.045], [0.148, 5.635, 8.339], [2.313, 7.193, 3.207], [8.689, 10.304, 1.878], [6.087, 4.073, 2.425], [8.136, 10.55, 4.287], [2.413, 10.325, 3.274], [2.512, 9.866, 9.322], [5.321, 7.887, 6.05], [0.872, 1.018, 10.471], [7.723, 7.822, 1.64], [9.661, 3.277, 3.577], [5.434, 10.474, 4.045], [0.69, 8.229, 8.513], [9.511, 9.441, 7.1], [0.572, 9.63, 0.976], [0.756, 9.101, 5.507], [2.559, 4.724, 6.288], [8.183, 5.184, 6.655], [1.873, 2.114, 5.209], [3.165, 2.87, 8.51], [2.679, 6.976, 0.227], [10.2, 3.537, 6.299], [6.357, 2.374, 0.091], [7.555, 2.843, 5.464], [0.703, 2.518, 8.328], [4.45, 5.863, 1.675], [5.448, 7.847, 2.95], [5.148, 7.901, 0.031], [7.516, 5.499, 4.07], [0.47, 1.587, 2.269], [3.788, 8.304, 8.016], [3.487, 1.078, 0.034], [5.488, 5.36, 5.885], [3.114, 9.42, 0.94], [9.844, 6.93, 5.794], [1.907, 4.055, 2.352], [7.632, 7.839, 7.522], [8.766, 8.769, 9.646], [8.626, 6.299, 9.275], [5.563, 6.356, 8.609], [0.4, 3.73, 10.649], [6.784, 0.018, 6.761], [7.326, 1.57, 2.874], [9.241, 4.935, 1.3], [3.406, 1.829, 2.584]], "Sc": [[7.668, 3.924, 0.479], [9.527, 9.253, 5.101], [10.11, 5.431, 10.222], [5.138, 9.587, 7.141]], "Zr": [[7.04, 6.873, 5.842], [4.035, 6.476, 6.981], [4.358, 5.988, 10.249], [2.022, 9.126, 7.148], [3.972, 3.668, 1.899], [5.93, 3.955, 4.547], [9.722, 8.496, 1.442], [7.018, 7.491, 9.628], [3.504, 0.629, 4.435], [6.51, 6.228, 2.199], [8.144, 10.229, 8.307], [9.398, 1.22, 3.184], [1.67, 4.359, 8.031], [4.578, 9.932, 10.3], [10.023, 2.009, 9.809], [4.965, 2.444, 9.328]]}}, "run_times": ["melt and quench on the learned potential PET-MAD-S 1.6 (with VASP's single points, to correct its pressure), 6 runs (97 to 102 atoms): 8,194 to 12,671 s each on 4 vCPUs (AMD EPYC).", "r²SCAN+rVV10 relaxation in VASP, 6 runs (97 to 102 atoms): 591 to 2,123 s each on 16 vCPUs (AMD EPYC, Intel Xeon).", "r²SCAN response to a field in VASP, 4 runs (97 to 102 atoms): 1,124 to 5,364 s each on 16 vCPUs (AMD EPYC, Intel Xeon).", "r²SCAN+rVV10 force constants in VASP, 4 runs (97 to 102 atoms): 554 to 2,565 s each on 16 vCPUs (AMD EPYC, Intel Xeon).", "r²SCAN+rVV10 elastic constants in VASP, 6 runs (97 to 102 atoms): 1,121 to 1,896 s each on 16 vCPUs (AMD EPYC, Intel Xeon).", "HSE06 levels in VASP, 4 runs (97 to 102 atoms): 191 to 422 s each on 16 vCPUs (AMD EPYC, Intel Xeon).", "r²SCAN optical spectrum in VASP, 4 runs (97 to 102 atoms): 571 to 1,527 s each on 16 vCPUs (AMD EPYC, Intel Xeon)."]}